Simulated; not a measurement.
{"formula": "MgGeWO6", "space_group": "P-31c", "property": "electric field gradients and quadrupole couplings", "method": {"name": "r²SCAN", "program": "dft", "known_error": "In our tests on 74 crystals, 83 quadrupole couplings of various elements lay typically 10% from the measured ones, and within 25% four times in five, though small ones can be far off."}, "notes": ["The gradients are for atoms at rest. Vzz is the tensor's principal value of largest size. A coupling is the size of eQVzz/h, for the isotope's tabulated quadrupole moment Q (Stone, IAEA, INDC(NDS)-0833, 2021).", "Spin–orbit coupling is left out, which can move the gradients at and beside W. In our tests it moved some heavy elements' by next to nothing, and Bi's in Bi₂Se₃ by over half.", "We haven't compared a gradient at W with measurement, so the known error doesn't cover it.", "The remaining notes are on the crystal's structure and ground state.", "The gap in r²SCAN is typically 20 to 30% too narrow, by our tests."], "caution": "Some of these results are doubtful; see the notes after them.", "values": {"sites": {"Mg": {"Vzz_1e21_V_per_m2": 0.099, "asymmetry": 0.0, "Vzz_axis": "along c", "isotope": "25Mg", "quadrupole_coupling_size_MHz": 0.478, "highest_NQR_line_MHz": 0.143}, "Ge": {"Vzz_1e21_V_per_m2": 0.129, "asymmetry": 0.0, "isotope": "73Ge", "quadrupole_coupling_size_MHz": 0.614, "highest_NQR_line_MHz": 0.102}, "W": {"Vzz_1e21_V_per_m2": 16.2, "asymmetry": 0.0}, "O": {"Vzz_1e21_V_per_m2": 4.39, "asymmetry": 0.83, "isotope": "17O", "quadrupole_coupling_size_MHz": 2.72, "highest_NQR_line_MHz": 0.74}}}, "structure": {"cell": {"a": 4.969, "c": 9.044}, "sites": [["Mg", "2b", 0, 0, 0], ["Ge", "2c", "1/3", "2/3", 0.25], ["W", "2d", "2/3", "1/3", 0.25], ["O", "12i", 0.0044, 0.3596, 0.1355]], "relaxed_in": "r²SCAN", "starting_structure": "a calculated one from the Alexandria database"}, "ground_state": {"method": "r²SCAN", "program": "dft", "energy_above_hull_meV_per_atom": 127, "magnetic_order": "none"}, "notes_on_the_results": {"notes": ["Where the asymmetry is near 1, Vzz's sign and axis say little."]}, "run_times": {"this_property": ["r²SCAN single point with electric field gradients (18 atoms, 256 k-points): 12 s on 4 vCPUs (AMD EPYC)."]}}